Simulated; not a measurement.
{"formula": "CoFeRh4S8", "space_group": "F-43m", "property": "orbital make-up of the electronic states", "method": {"name": "r²SCAN, with Löwdin's projections of the states", "program": "our DFT code", "known_error": "In our tests on 61 crystals, our DFT code and VASP agreed within 0.05 eV on a centre and 1 point on a share nine times in ten, but another choice of orbitals often changes a share by 10 to 60% of itself, and typically moves a centre by 0.1 eV, or by 0.3 for an early metal's d and 0.7 for a metal's p."}, "notes": ["Our DFT code projects the states on free atoms' orbitals, made orthogonal by Löwdin's method, and our own script averages over energy, so counts and shares are approximate.", "The remaining notes are on the crystal's structure and ground state.", "r²SCAN's large moments can open a gap in a chalcogenide or pnictide of Fe, Co or Ni that is really a metal, as FeSe is, though a real gap may also be over twice as wide.", "r²SCAN can choose the wrong magnetic order, or give one to a crystal that really has none."], "caution": "The crystal's structure or ground state is in some doubt; see the notes after the results.", "values": {"filled_shells": null, "shares_of_the_band_edges_percent": null}, "structure": {"cell": {"a": 9.857}, "sites": [["Co", "4a", 0, 0, 0], ["Fe", "4c", 0.25, 0.25, 0.25], ["Rh", "16e", 0.625, 0.625, 0.625], ["S", "16e", 0.385, 0.385, 0.385], ["S", "16e", 0.8658, 0.8658, 0.8658]], "relaxed_in": "r²SCAN", "starting_structure": "a calculated one from the Alexandria database"}, "ground_state": {"method": "r²SCAN", "program": "our DFT code", "energy_above_hull_meV_per_atom": 0, "magnetic_order": "ferrimagnetic"}, "notes_on_the_results": {"notes": ["A run for this analysis departs from the ground state's: the bands overlap by at least 0.03 eV where they had a gap of 0.21, though this report still divides filled states from empty ones at the valence-band top. So one of the two isn't converged, or they are in different states. For that reason its figures, which follow, don't count as the crystal's values. Filled states per atom, of the shells that this analysis covers, with their centre, and in brackets their mean energies around the 10% and the 90% mark: Co 3d, 7.5 electrons at −3.09 eV (−5.46 to −1.32); Fe 3d, 7.0 electrons at −2.94 eV (−5.51 to −0.16); Rh 4d, 7.9 electrons at −3.29 eV (−6.07 to −1.38); S 3p, 4.5 electrons at −4.51 eV (−6.63 to −1.53). Energies are from the valence-band top, and states are counted down to −12 eV, or −17 for S 3p. A shell may have gaps between its marks, and a little weight in a distant band can pull either one far out.", "A run for this analysis departs from the ground state's: the bands overlap by at least 0.03 eV where they had a gap of 0.21, though this report still divides filled states from empty ones at the valence-band top. So one of the two isn't converged, or they are in different states. For that reason its figures, which follow, don't count as the crystal's values. States within 0.3 eV of the valence-band top: 64% Fe 3d, 18% S 3p, 12% Rh 4d, 1% Co 3d and 4% in other orbitals. The highest filled state itself is 59% Fe 3d, 25% S 3p, 11% Rh 4d, 1% Co 3d and 3% in other orbitals. States within 0.3 eV of the conduction-band bottom: 34% Co 3d, 26% Rh 4d, 25% S 3p, 5% Fe 3d and 11% in other orbitals. The lowest empty state itself is 37% Rh 4d, 26% Co 3d, 19% S 3p, 1% Fe 3d and 18% in other orbitals. The analysis covers only Co 3d, Fe 3d, Rh 4d and S 3p, so any other shell, such as the s of Co, Fe and Rh, counts among the other orbitals, however large its part. The other spin's edge lies 0.28 eV below the top and 0.06 eV above the bottom. The top and the bottom have opposite spins.", "The remaining notes are on the crystal's structure and ground state.", "A distortion to a lower symmetry strains the crystal by up to 0.2% and shifts atoms by up to 0.01 Å, which is averaged out in the structure that is given."]}, "run_times": {"this_property": ["Our DFT code, r²SCAN single point with density of states, 2 runs (14 atoms, 11×11×11 k-mesh for the density of states, spin-polarised): 88 s (6×6×6 k-mesh) and 2.6 min (9×9×9 k-mesh) on 16 vCPUs (AMD EPYC)."]}}